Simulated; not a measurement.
{"material": "amorphous SiO₂/largely crystalline HfO₂ with an oxide layer of 75% Na and 25% Li", "family": "dipole layers between amorphous silica and largely crystalline hafnia", "design": {"dopant": "Li", "codopant": "Na", "share": 75}, "added_cations_1e14_per_cm2": {"Li": 1.81, "Na": 5.44}, "method": "Learned potentials made this structure. NEP89 quenched the two films, and PET-MAD relaxed them, and then, with every mass set to 25 u, melted the middle of the stack at 5000 K, held it at 3200 K for 4.5 ps, cooled it to 1400 K in 9 ps and then to 100 K, and relaxed it. r²SCAN at 500 eV (PAW, Γ point, dipole correction) then relaxed it for up to 12 steps, towards 0.12 eV/Å. Atoms tagged 0 stayed where the potentials put them, and those tagged 2 moved as one body. The undoped stacks' and crystalline oxides' values were calculated beforehand in the DFT code, with the same PAW files. A threshold shift is the vacuum step of a blank, which is the same stack with a layer of HfO₂, less this stack's.", "check_against_measurements": "This method missed its check: for six elements, differences between mean shifts were 0.32 V off, where 0.25 was allowed and predicting no change gives 0.44. That supports a large change's direction, and not its size. The other quantities are unchecked. No measured shift was compared for Li. No measured shift was compared for Na.", "limits": "There is no silicon channel, gate metal or fixed charge, and the layer was put at the interface by hand. The potentials have no explicit long-range electrostatics. PET-MAD's energies favour large dipoles more than r²SCAN's do, so it probably exaggerates differences between layers. The slab's free faces can set its gap. The melt's height is fixed by an assumed volume for each oxide, which the added thickness mostly repeats.", "note": "This is one small glass. Its step scatters from glass to glass by 0.6 to 1.2 V, depending on the layer, so only the mean of many is a prediction. A state's shares are as the DFT code divides it among the atoms, and another division would give other shares.", "zero_of_the_shifts": "The blank only adds HfO₂ to HfO₂, which should shift nothing, yet its vacuum step lies 0.26 ± 0.05 V from that of the stack with no layer, for an unknown cause. So the zero of these shifts is unsure by about that much, and those from the blank were mostly more negative than the measured ones.", "threshold_shift_of_all_cells_V": {"mean": -1.454, "standard_error": 0.088, "cells": 125, "mean_from_the_stack_with_no_layer": -1.189}, "left_out_of_the_mean_because": "the gap was under 0.2 eV", "r2SCAN": {"vacuum_step_hafnia_less_silica_eV": 4.018, "slab_gap_eV": 0.074, "highest_filled_state_shares": {"O": 0.95, "Si": 0.0, "Hf": 0.05, "Li": 0.0, "Na": 0.0}, "lowest_empty_state_shares": {"O": 0.6, "Si": 0.35, "Hf": 0.0, "Li": 0.0, "Na": 0.04}, "threshold_shift_V": -5.84, "largest_force_left_eV_per_angstrom": 0.095, "dopants": {"Li": {"effective_coordination_number": 2.86, "oxygen_bond_angstrom": 1.901, "share_of_its_oxygens_on_Si": 0.33, "share_of_its_oxygens_on_Hf": 0.67}, "Na": {"effective_coordination_number": 3.84, "oxygen_bond_angstrom": 2.313, "share_of_its_oxygens_on_Si": 0.46, "share_of_its_oxygens_on_Hf": 0.62}}, "Si_O_Si_bridges": 45, "oxygens_on_one_Si": 6, "O_O_bonds": 0}, "structure_from_the_learned_potentials": {"cell_angstrom": [10.5, 10.5, 28.0], "elements": "O O Si O O O O O O Si Si Si Si O O Si O Si O O O Si Si O O Si O O Si O O O O Si O Si Si O O Si O O O O O O O O Si O O O Si O O O O Si Si Si Si O Si Si O O O O O Si O O Hf O O Hf O Hf Hf O O O Hf Hf O O Hf O Hf O Hf O O O Hf O Hf O O O O O Hf O O O O O O O O O O O O O O O O Hf O O Hf Hf O O O Hf O O Hf Hf O O O Hf O O Hf Hf O Hf Hf Hf Li Na O Na Na Na Na Na O Li O O", "tags": "110010010100100011101110111010101001111001101001011001010110000100111010212121212121211122222212111112212222111211112111111211222211222212212122111111111111", "positions_angstrom": [[0.272, 1.725, 12.63], [4.389, 8.532, 9.856], [0.344, 5.976, 6.195], [9.718, 9.804, 5.383], [4.421, 1.695, 9.917], [4.152, 6.838, 7.882], [7.251, 0.693, 5.268], [9.885, 4.129, 12.308], [0.529, 8.757, 7.502], [6.974, 9.968, 11.398], [0.458, 9.596, 8.874], [3.5, 6.407, 6.454], [5.628, 5.028, 11.661], [6.832, 5.11, 6.745], [0.654, 3.058, 7.926], [5.507, 4.121, 6.613], [6.969, 10.204, 9.782], [9.636, 8.488, 11.284], [8.144, 5.223, 9.241], [6.113, 8.684, 7.887], [2.876, 2.838, 12.409], [5.305, 2.917, 9.585], [8.01, 3.852, 10.205], [4.323, 5.068, 5.998], [0.523, 8.913, 12.116], [1.98, 9.3, 11.471], [4.862, 4.662, 13.054], [5.189, 3.599, 8.121], [0.256, 2.207, 9.268], [5.562, 2.706, 5.741], [7.216, 4.596, 11.498], [8.28, 10.356, 7.471], [7.051, 0.795, 12.254], [6.818, 10.139, 8.154], [4.544, 0.043, 5.351], [1.731, 1.79, 11.921], [4.105, 3.26, 13.51], [5.686, 9.143, 11.97], [9.722, 9.089, 9.756], [5.759, 1.071, 5.904], [3.595, 9.379, 7.502], [5.328, 6.619, 11.471], [6.929, 2.754, 9.757], [9.48, 6.137, 7.124], [3.259, 3.423, 14.848], [8.721, 3.647, 7.475], [3.735, 7.748, 5.492], [1.769, 9.27, 9.833], [0.486, 8.895, 5.868], [9.422, 2.871, 9.958], [9.725, 6.902, 11.273], [1.92, 6.02, 6.672], [4.563, 8.34, 8.306], [8.146, 2.674, 13.468], [1.916, 9.595, 5.423], [4.816, 4.223, 10.513], [0.292, 7.362, 5.298], [4.649, 8.07, 11.378], [6.862, 1.631, 13.646], [8.717, 0.44, 5.999], [3.476, 9.358, 5.873], [0.119, 4.393, 5.716], [10.071, 3.192, 6.71], [9.755, 2.875, 13.33], [9.642, 1.796, 5.998], [0.574, 0.648, 8.498], [3.131, 8.274, 11.997], [1.471, 2.234, 10.342], [5.35, 2.254, 13.452], [8.234, 5.179, 7.612], [8.282, 9.091, 11.862], [5.866, 0.78, 7.501], [6.681, 5.874, 21.206], [10.192, 5.17, 18.975], [4.932, 6.987, 20.915], [6.574, 6.937, 17.52], [6.68, 4.5, 22.678], [5.015, 4.132, 18.431], [1.434, 3.21, 22.306], [6.588, 8.308, 19.002], [3.183, 4.501, 22.677], [6.722, 0.35, 19.074], [8.433, 8.46, 22.302], [1.521, 4.148, 15.471], [1.435, 9.715, 20.719], [0.906, 3.113, 17.178], [8.302, 4.364, 18.553], [3.268, 3.155, 18.521], [3.181, 5.874, 21.203], [3.182, 9.75, 22.678], [10.182, 0.627, 21.202], [10.182, 4.503, 22.679], [3.183, 2.06, 22.732], [6.683, 7.31, 22.731], [1.473, 9.513, 18.466], [1.434, 4.464, 20.722], [0.518, 5.7, 12.3], [7.976, 8.206, 16.857], [4.927, 8.198, 16.955], [5.561, 3.116, 16.746], [1.201, 5.628, 14.122], [8.431, 4.465, 20.723], [8.433, 3.21, 22.305], [5.098, 0.42, 17.12], [10.182, 2.062, 22.73], [3.182, 7.309, 22.728], [4.932, 1.738, 20.915], [10.182, 7.313, 22.73], [8.601, 2.852, 17.252], [1.145, 0.248, 16.787], [3.206, 8.344, 18.934], [8.431, 9.714, 20.718], [6.968, 1.017, 15.077], [10.181, 8.587, 18.695], [4.911, 5.69, 17.081], [8.484, 0.302, 17.106], [8.432, 6.989, 20.914], [3.152, 5.693, 19.088], [6.652, 5.607, 19.106], [6.746, 1.617, 17.371], [3.15, 0.322, 19.054], [10.325, 0.718, 19.084], [10.154, 1.454, 17.306], [6.682, 0.624, 21.205], [2.349, 0.288, 11.962], [1.745, 8.146, 16.861], [10.182, 9.753, 22.671], [1.434, 8.46, 22.302], [4.932, 9.712, 20.721], [1.434, 1.741, 20.915], [8.347, 9.362, 18.533], [1.645, 4.337, 18.649], [4.933, 4.462, 20.72], [6.683, 2.06, 22.731], [6.683, 9.751, 22.677], [4.933, 8.458, 22.304], [1.846, 5.477, 16.902], [8.432, 1.741, 20.914], [3.182, 0.624, 21.206], [3.277, 7.013, 17.469], [1.432, 6.99, 20.913], [4.889, 9.611, 18.611], [10.181, 5.875, 21.206], [4.933, 3.209, 22.304], [3.492, 1.508, 17.612], [1.234, 9.335, 15.145], [6.695, 3.036, 18.951], [0.489, 6.25, 9.249], [10.096, 6.889, 17.195], [7.084, 4.172, 15.455], [6.364, 9.499, 15.637], [3.029, 0.765, 8.706], [8.005, 5.534, 16.956], [2.907, 4.026, 10.74], [10.419, 3.09, 14.761], [1.734, 5.403, 10.896]]}, "structure_after_r2SCAN": {"cell_angstrom": [10.5, 10.5, 28.0], "elements": "O O Si O O O O O O Si Si Si Si O O Si O Si O O O Si Si O O Si O O Si O O O O Si O Si Si O O Si O O O O O O O O Si O O O Si O O O O Si Si Si Si O Si Si O O O O O Si O O Hf O O Hf O Hf Hf O O O Hf Hf O O Hf O Hf O Hf O O O Hf O Hf O O O O O Hf O O O O O O O O O O O O O O O O Hf O O Hf Hf O O O Hf O O Hf Hf O O O Hf O O Hf Hf O Hf Hf Hf Li Na O Na Na Na Na Na O Li O O", "tags": "110010010100100011101110111010101001111001101001011001010110000100111010212121212121211122222212111112212222111211112111111211222211222212212122111111111111", "positions_angstrom": [[0.506, 1.849, 12.705], [4.392, 8.538, 9.852], [0.344, 5.976, 6.195], [9.718, 9.804, 5.383], [4.527, 1.801, 9.992], [4.152, 6.838, 7.882], [7.251, 0.693, 5.268], [10.076, 4.219, 12.247], [0.529, 8.757, 7.502], [7.004, 10.011, 11.383], [0.458, 9.596, 8.874], [3.5, 6.407, 6.454], [5.738, 5.128, 11.694], [6.832, 5.11, 6.745], [0.654, 3.058, 7.926], [5.507, 4.121, 6.613], [6.975, 10.221, 9.754], [9.664, 8.52, 11.315], [8.243, 5.266, 9.237], [6.113, 8.684, 7.887], [3.107, 2.865, 12.348], [5.4, 3.015, 9.62], [8.114, 3.912, 10.261], [4.323, 5.068, 5.998], [0.499, 9.136, 12.097], [1.982, 9.365, 11.47], [4.961, 4.688, 13.034], [5.189, 3.599, 8.121], [0.316, 2.217, 9.291], [5.562, 2.706, 5.741], [7.33, 4.699, 11.511], [8.28, 10.356, 7.471], [7.249, 0.878, 12.116], [6.818, 10.139, 8.154], [4.544, 0.043, 5.351], [1.912, 1.863, 11.918], [4.332, 3.235, 13.514], [5.648, 9.291, 11.931], [9.731, 9.041, 9.739], [5.759, 1.071, 5.904], [3.595, 9.379, 7.502], [5.402, 6.725, 11.54], [7.022, 2.86, 9.737], [9.48, 6.137, 7.124], [3.484, 3.276, 14.844], [8.721, 3.647, 7.475], [3.735, 7.748, 5.492], [1.774, 9.286, 9.825], [0.486, 8.895, 5.868], [9.5, 2.918, 9.978], [9.891, 6.957, 11.399], [1.92, 6.02, 6.672], [4.563, 8.34, 8.306], [8.368, 2.726, 13.365], [1.916, 9.595, 5.423], [4.97, 4.377, 10.473], [0.292, 7.362, 5.298], [4.658, 8.143, 11.408], [7.124, 1.635, 13.586], [8.717, 0.44, 5.999], [3.476, 9.358, 5.873], [0.119, 4.393, 5.716], [10.071, 3.192, 6.71], [9.965, 3.012, 13.342], [9.642, 1.796, 5.998], [0.574, 0.648, 8.498], [3.119, 8.314, 11.992], [1.553, 2.247, 10.326], [5.611, 2.28, 13.404], [8.234, 5.179, 7.612], [8.232, 9.013, 11.801], [5.866, 0.78, 7.501], [7.238, 5.755, 21.318], [10.757, 5.046, 19.061], [5.489, 6.869, 21.027], [7.13, 6.841, 17.617], [7.236, 4.382, 22.79], [5.557, 4.05, 18.527], [1.99, 3.092, 22.418], [7.153, 8.191, 19.103], [3.74, 4.383, 22.788], [7.285, 0.233, 19.189], [8.989, 8.342, 22.414], [1.837, 4.138, 15.567], [1.991, 9.597, 20.831], [1.369, 3.038, 17.18], [8.852, 4.283, 18.701], [3.806, 3.054, 18.523], [3.738, 5.755, 21.315], [3.738, 9.632, 22.79], [10.739, 0.509, 21.314], [10.739, 4.385, 22.79], [3.739, 1.942, 22.844], [7.239, 7.192, 22.842], [2.037, 9.414, 18.609], [1.99, 4.346, 20.834], [0.779, 5.746, 12.348], [8.511, 8.14, 16.94], [5.474, 8.133, 17.065], [6.215, 3.089, 16.825], [1.618, 5.59, 14.057], [8.987, 4.347, 20.835], [8.989, 3.091, 22.417], [5.66, 0.37, 17.247], [10.739, 1.944, 22.842], [3.738, 7.191, 22.84], [5.489, 1.62, 21.027], [10.739, 7.194, 22.842], [9.151, 2.765, 17.401], [1.688, 0.175, 16.906], [3.764, 8.231, 19.054], [8.987, 9.596, 20.83], [7.361, 0.89, 14.916], [10.716, 8.526, 18.793], [5.453, 5.618, 17.185], [8.985, 0.229, 17.16], [8.988, 6.871, 21.026], [3.673, 5.571, 19.161], [7.196, 5.5, 19.196], [7.29, 1.563, 17.567], [3.695, 0.214, 19.14], [10.86, 0.629, 19.196], [10.67, 1.324, 17.439], [7.238, 0.506, 21.317], [2.484, 0.341, 11.852], [2.29, 8.052, 16.986], [10.738, 9.635, 22.783], [1.99, 8.342, 22.414], [5.488, 9.593, 20.833], [1.99, 1.623, 21.027], [8.875, 9.274, 18.648], [2.201, 4.226, 18.746], [5.49, 4.344, 20.832], [7.24, 1.942, 22.843], [7.239, 9.633, 22.789], [5.489, 8.339, 22.416], [2.369, 5.394, 16.936], [8.988, 1.622, 21.026], [3.738, 0.506, 21.318], [3.834, 6.935, 17.578], [1.988, 6.872, 21.025], [5.436, 9.523, 18.73], [10.738, 5.757, 21.318], [5.49, 3.091, 22.416], [4.002, 1.377, 17.693], [1.692, 9.222, 15.338], [7.211, 2.929, 19.1], [0.238, 6.141, 9.402], [10.621, 6.812, 17.373], [8.069, 3.897, 15.664], [6.953, 9.472, 15.825], [3.114, 0.621, 9.075], [8.614, 5.469, 17.098], [3.08, 4.143, 10.765], [10.534, 3.38, 14.77], [1.858, 5.458, 10.819]]}, "run_times": ["melt and quench of 2 cells with the learned potential PET-MAD, 64 runs (156 atoms): 2,071 to 7,393 s each on 4 vCPUs (AMD EPYC, Intel Xeon).", "r²SCAN relaxation, 126 runs (156 atoms): 105 to 1,042 s each on 16 vCPUs (AMD EPYC, Intel Xeon).", "HSE06 single point, 4 runs (156 atoms): 309 to 415 s each on 16 vCPUs (AMD EPYC)."]}